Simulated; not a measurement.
{"formula": "Sc3MgNi4", "space_group": "R-3m", "property": "plasma frequency and Fermi velocity", "method": {"name": "r²SCAN", "program": "The DFT code and BoltzTraP2 26.3.1", "known_error": "In our tests on 28 metals, its plasma frequencies missed the measured ones by 13% in the median and were mostly too high, most of all in the magnets Fe and FeSn, at 1.7 and 2.6 times the measured."}, "notes": ["BoltzTraP2 interpolated the bands from 512 irreducible k-points. The sums over the Fermi surface are at 300 K, without spin–orbit coupling. The plasma frequency is Drude's, unscreened. All electrons are taken to have one mean free path λ, which isn't calculated. Correlations that make electrons heavier are left out."], "structure": {"cell": {"a": 4.411, "c": 21.555}, "sites": [["Sc", "3a", 0, 0, 0], ["Sc", "6c", 0, 0, 0.2464], ["Mg", "3b", 0, 0, 0.5], ["Ni", "6c", 0, 0, 0.1225], ["Ni", "6c", 0, 0, 0.3734]], "relaxed_in": "r²SCAN", "starting_structure": "a calculated one from the Alexandria database"}, "values": {"plasma_frequency_eV": 5.47, "rms_fermi_velocity_1e5_m_per_s": 5.24, "resistivity_times_mean_free_path_1e-16_ohm_m2": 8.91, "lowest_plasma_frequency_eV": 5.42, "highest_plasma_frequency_eV": 5.5, "resistivity_times_mean_free_path_along_best_axis_1e-16_ohm_m2": 8.82, "resistivity_times_mean_free_path_along_worst_axis_1e-16_ohm_m2": 9.1}, "ground_state": {"method": "r²SCAN", "program": "dft", "energy_above_hull_meV_per_atom": 31, "magnetic_order": "none"}, "notes_on_the_results": {"notes": ["The plasma frequency is 5.50 eV in the ab plane and 5.42 along c, with a root mean square of 5.47. On their own k-mesh, these sums have 0.63 states per eV and atom at the Fermi level.", "The resistivity times λ is 8.82 × 10⁻¹⁶ Ω m² in the ab plane and 9.10 along c, with a harmonic mean of 8.91."]}, "run_times": {"this_property": ["r²SCAN single point with band energies, 5 runs (8 atoms, 392 k-points): from 9 s (bands at 88 k-points) to 23 s (bands at 320 k-points) on 4 vCPUs, summing to 89 s.", "BoltzTraP2, band interpolation and Boltzmann transport, 3 runs (8 atoms, 5 bands): from 5 s (88 irreducible k-points) to 8 s (512 irreducible k-points) on 4 vCPUs (AMD EPYC), summing to 19 s.", "Together these used 7.2 vCPU-minutes."]}}